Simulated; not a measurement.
{"formula": "Si", "space_group": "Fd-3m", "property": "a dopant's or impurity's charge states, levels and formation energy", "of": {"defect": "interstitial Li"}, "series": ["Guests between the atoms in Si (Fd-3m)", "Li between the atoms in different crystals"], "results": {"r²SCAN": {"method": {"name": "r²SCAN supercell at one k-point, searched from several starting structures in PBEsol, corrected for its size, and set against HSE06's band edges, with the energies of the states that are stable or nearly so from a larger supercell of 128 atoms at four k-points", "program": "VASP 6.6.1 for the supercells and the alignment of the band edges, and our DFT code for the host's permittivities, gap in HSE06 and competing phases, with our own scripts for the search, the relaxations and the size correction", "known_error": "As it's run here, against 10 measured levels of interstitials (all in Si or Ge), this method was 0.08 eV off on average, or 7% of the gap (18% at worst), where guessing mid-gap is 27% off. Any that it didn't find in the gap (2) count as at its edge. That passed our mark. The tests of the method as it's run here weren't blind: the calculation, and our rules for which values count, were refined after results on those cases had been seen, though nothing was fitted to them. Formation energies were checked only for 8 interstitial 3d metals in Si, and were 0.43 eV (16%) from measured ones on average, and mostly too low.", "formation_energies": "They are VASP's, all shifted by under 0.01 eV, which is our DFT code's difference from it on single points at a charge of +1, each with its own elements. That is because VASP's PAW files here are lighter."}, "values": {"host_band_gap_in_HSE06_eV": 1.14, "stable_charges": [1, 0], "transition_levels": [{"charges": "+1/0", "rests_on": "a hydrogen-like model with r²SCAN's band mass", "above_valence_band_eV": 1.11, "below_conduction_band_eV": 0.03, "kind": "shallow donor"}], "formation_energy_with_fermi_level_at_valence_band_top_eV": {"+1": -0.2, "0": 0.91}, "formation_energy_with_fermi_level_in_mid_gap_eV": 0.37, "growth_for_these_energies": {"favours_the_defect": "most", "chemical_potentials_from_elements_at_0_K_eV": {"Li": -0.42}, "in_equilibrium_with": ["solid LiSi from the Materials Project"]}}, "bader_charges": {"method": "Bader's partition of r²SCAN's density in our DFT code, on VASP's structures and spins, in units of e. They are usually much smaller than formal charges.", "doubt": "For this defect, or for many in silicon, our DFT code warned of the partition, or left some electrons in basins without a nucleus. So all these charges may be far off.", "by_the_cell's_charge": {"+1": {"guest": 0.85, "nearest_neighbours": [{"element": "Si", "count": 10, "mean_charge": -0.16, "in_the_perfect_crystal": 0.0}]}}}, "second_code": {"method": "Our DFT code repeated the stable states in r²SCAN as single points on VASP's structures and spins, with its own PAW files and its own energies of the elements. It then searched each for a lower electronic state, with the spin free and the atoms held. The structures, the band edges, any change in a larger supercell and any hydrogen-like estimate are taken from the first calculation, so those aren't checked.", "formation_energy_from_the_elements_in_mid_gap": {"VASP_eV": -0.04, "dft_eV": -0.05}, "search_by_charge": {"+1": "It found no state more than 0.05 eV lower."}}}, "HSE06": {"method": {"name": "HSE06 supercell at one k-point, with the atoms relaxed from where r²SCAN left them after a search in PBEsol, and corrected for its size, with r²SCAN's changes of energy in a larger supercell of 128 atoms at four k-points", "program": "Our DFT code, after the semilocal runs in VASP 6.6.1, with our own scripts for the search, the relaxations and the size correction", "known_error": "As it's run here, against 9 measured levels of interstitials (all in Si or Ge), this method was 0.13 eV off on average, or 12% of the gap (28% at worst), where guessing mid-gap is 26% off. Any that it didn't find in the gap (2) count as at its edge. That missed our pass mark, since it lacked over a fifth of the levels. It gave no value for 1 more. The tests of the method as it's run here weren't blind: the calculation, and our rules for which values count, were refined after results on those cases had been seen, though nothing was fitted to them."}, "values": {"host_band_gap_eV": 1.14, "stable_charges": [1, 0], "transition_levels": [{"charges": "+1/0", "rests_on": "a hydrogen-like model with r²SCAN's band mass", "above_valence_band_eV": 1.11, "below_conduction_band_eV": 0.03, "kind": "shallow donor"}]}}, "DD-RSH-CAM": {"method": {"name": "DD-RSH-CAM supercell at one k-point, with the atoms relaxed from where r²SCAN left them after a search in PBEsol, and corrected for its size, with r²SCAN's changes of energy in a larger supercell of 128 atoms at four k-points", "program": "Our DFT code, after the semilocal runs in VASP 6.6.1, with our own scripts for the search, the relaxations and the size correction", "known_error": "As it's run here, against 9 measured levels of interstitials (all in Si or Ge), this method was 0.23 eV off on average, or 20% of the gap (54% at worst), and mostly too high, where guessing mid-gap is 26% off. Any that it didn't find in the gap (2) count as at its edge. That missed our pass mark, since it lacked over a fifth of the levels. It gave no value for 1 more. The tests of the method as it's run here weren't blind: the calculation, and our rules for which values count, were refined after results on those cases had been seen, though nothing was fitted to them."}, "values": {"host_band_gap_eV": 1.09, "stable_charges": [1, 0], "transition_levels": [{"charges": "+1/0", "rests_on": "a hydrogen-like model with r²SCAN's band mass", "above_valence_band_eV": 1.06, "below_conduction_band_eV": 0.03, "kind": "shallow donor"}]}}}, "agreement": "The functionals r²SCAN, HSE06 and DD-RSH-CAM agree that this defect can turn positive (a donor level), and that it is stable at a charge of +1 and 0. A level counts here however deep it is, and needn't dope the crystal. The one level that can be compared is (+1/0): r²SCAN, HSE06 and DD-RSH-CAM make it shallow by the same hydrogen-like model, and differ by under 1% of the gap. These results aren't independent: the hybrids start from r²SCAN's structures and spins, or from each other's, and try no other charge, and r²SCAN takes HSE06's band edges.", "formation_energy_from_the_elements_in_mid_gap": {"about": "The guest comes from its element at 0 K, and any atom that it replaces returns to its own, so no compound limits their chemical potentials. The Fermi level is in the middle of HSE06's gap, and each method has its own lowest charge there. The elements have r²SCAN's structures and magnetic orders in each method, but for weak moments and moves worth under 0.05 eV, and any change that r²SCAN found in a larger supercell is added in each. Unless it's noted otherwise, the r²SCAN and rev-vdW-DF2 values are VASP's, shifted by our DFT code's difference from it on single points in r²SCAN. The HSE06 value comes from the same code and supercells as its levels, with no dispersion forces. The rev-vdW-DF2 value comes from single points in VASP on r²SCAN's structures and spins, at each charge within 0.5 eV of the lowest in r²SCAN. HSE06's and rev-vdW-DF2's formation energies haven't been checked against measurements.", "r²SCAN": {"program": "VASP, shifted towards our DFT code", "charge": 1, "energy_eV": -0.05}, "HSE06": {"program": "our DFT code", "charge": 1, "energy_eV": -0.01, "by_charge_with_fermi_level_at_valence_band_top_eV": {"+1": -0.58}}, "rev-vdW-DF2": {"program": "VASP, shifted towards our DFT code", "charge": 1, "energy_eV": 0.01}, "agreement": {"on_the_sign": "too near zero to tell", "spread_eV": 0.06}}, "explaining_quantities": {"about": "These are for the first supercell, and the charges that came out stable, except those whose energy is only an estimate. Each functional relaxes from the last one's structure, and stops once it's predicted to gain under 8 meV more (16 in r²SCAN, after its first step), so distances may be a few hundredths of an Å off its own minimum, or still the last one's. One k-point can split bonds that should be equal, by as much as 6% for a soft centre in a narrow gap, and so a splitting of that size doesn't show a real distortion. A guest's move off its site may be false too. Orbitals are Kohn–Sham ones at the supercell's one k-point, which misses the band edges, and count from that functional's own valence-band top with no correction for the cell's charge, so they aren't transition levels. The nearest atoms needn't all be bonded.", "host_band_edges_on_r²SCAN's_structure_with_the_mean_potentials_aligned": {"r²SCAN": {"valence_band_top_eV": 0.0, "conduction_band_bottom_eV": 0.79}, "HSE06": {"valence_band_top_eV": -0.26, "conduction_band_bottom_eV": 0.88}}, "host_static_permittivity_in_r²SCAN_principal_values": [11.7, 11.7, 11.7], "r²SCAN": {"moments_and_shares": "within VASP's atomic spheres", "by_charge": {"+1": {"no_atom_moved_in_this_functional": true, "nearest_atoms_Å": {"Si": [2.42, 2.43, 2.45, 2.45, 2.73, 2.73, 2.74, 2.74, 2.75, 2.75]}, "largest_move_of_a_host_atom_Å": 0.09, "the_cell's_moment_μB": 0, "highest_filled_orbital": {"eV": -0.22, "percent_on_the_guest": 0}, "lowest_empty_orbital": {"eV": 1.12, "percent_on_the_guest": 2}}}}, "HSE06": {"moments_and_shares": "Hirshfeld's and Voronoi's, in our DFT code", "by_charge": {"+1": {"no_atom_moved_in_this_functional": true, "nearest_atoms_Å": {"Si": [2.42, 2.43, 2.45, 2.45, 2.73, 2.73, 2.74, 2.74, 2.75, 2.75]}, "largest_move_of_a_host_atom_Å": 0.09, "the_cell's_moment_μB": 0, "highest_filled_orbital": {"eV": -0.28, "percent_on_the_guest": 0}, "lowest_empty_orbital": {"eV": 1.5, "percent_on_the_guest": 2}}}}, "DD-RSH-CAM": {"moments_and_shares": "Hirshfeld's and Voronoi's, in our DFT code", "by_charge": {"+1": {"no_atom_moved_in_this_functional": true, "nearest_atoms_Å": {"Si": [2.42, 2.43, 2.45, 2.45, 2.73, 2.73, 2.74, 2.74, 2.75, 2.75]}, "largest_move_of_a_host_atom_Å": 0.09, "the_cell's_moment_μB": 0, "highest_filled_orbital": {"eV": -0.26, "percent_on_the_guest": 0}, "lowest_empty_orbital": {"eV": 1.43, "percent_on_the_guest": 2}}}}}, "structure": {"host": {"relaxed_in": "r²SCAN", "relaxed_by": "our DFT code", "origin_choice": 2, "cell": {"a": 5.444}, "sites": [["Si", "8a", 0.125, 0.125, 0.125]], "starting_structure": "a measured one from the Crystallography Open Database"}, "defect_in_r²SCAN": {"supercell_vectors_Å": [[8.167, -8.167, 0.0], [8.167, 0.0, 8.167], [0.0, -8.167, 8.167]], "the_16_nearest_atoms_from_the_guest_by_charge_Å": {"+1": [["Si", -1.39, 1.4, 1.4], ["Si", 1.41, -1.41, 1.4], ["Si", -1.4, -1.42, -1.41], ["Si", 1.42, 1.41, -1.42], ["Si", 0.01, 2.73, -0.01], ["Si", -2.73, -0.01, -0.01], ["Si", 0.01, -0.01, 2.74], ["Si", 0.01, -0.01, -2.74], ["Si", 2.75, 0.0, -0.01], ["Si", 0.0, -2.75, -0.01], ["Si", -4.08, 1.36, -1.37], ["Si", -1.36, 4.08, -1.37], ["Si", -1.36, 1.36, -4.08], ["Si", 1.38, 4.08, 1.37], ["Si", -4.08, -1.38, 1.37], ["Si", 1.38, 1.36, 4.09]]}}}, "notes": {"on all the methods": ["Charges from +1 to −1 were calculated, in a supercell of 54 atoms whose images lie 11.5 Å apart. There, at one mean-value k-point, away from Γ, VASP relaxed nine defect structures with PBEsol, and then, with r²SCAN, the best at each charge that the defect held. A relaxation stops, often at its first step in the second functional, once it is predicted to gain under 4 meV more in the first or 8 meV in the second (16 after its first step), and that gain is counted. One that runs out of steps may have up to 50 meV left. The size correction (after Kumagai and Oba) uses a static permittivity of 11.7. Of the structures in PBEsol, 4 began from random places, at a charge of +1. Where PBEsol left other forms near the best there, the lowest few were relaxed in r²SCAN too. That stage found no clearly lower state that is counted.", "At a charge of +1, it has 10 Si at 2.42 to 2.75 Å.", "Only its likeliest places and some random ones were calculated, so a lower one may have been missed.", "A guest that takes a host atom's site, and leaves that atom between the others, can count as this defect too, but the search often misses such forms. The values aren't compared with those of the two as separate defects, which may cost less.", "Only the nearest neighbours are listed, so longer bonds may be left out.", "Every value leaves out spin–orbit coupling, which in r²SCAN narrows the host's gap by 0.02 eV (2%).", "The host was relaxed with its symmetry kept. On a coarser k-mesh that both codes took, VASP's gap with the supercell's PAW files differs from our DFT code's in HSE06 by +0.010 eV (+0.9%), and in DD-RSH-CAM by +0.034 eV (+3.1%).", "DD-RSH-CAM's share of exact exchange comes from the electronic permittivity in r²SCAN, and wasn't made self-consistent. Fitted to the screening in the random-phase approximation on r²SCAN's bands, its inverse range is 1.23 Å⁻¹.", "The search can still miss a lower structure. In 91 settled defects of a random sample, twelve further random starting structures at each charge that they held lowered the least energy at some Fermi level by over 0.1 eV in 11, in r²SCAN's first supercell. The median of those falls was 0.4 eV (17% of the gap), and the largest 1.9 eV. Counting unstable charges too, 27 of 424 states fell by over 0.1 eV. This record's values include no such further random structures.", "To scale any error here, 0.1 eV is 8.8% of this crystal's gap in HSE06. The tests and other runs of ours that the methods' notes cite mostly used earlier builds of the programs."], "on r²SCAN": ["Aligned by the mean electrostatic potential, HSE06's valence-band top lies 0.26 eV below r²SCAN's, and its conduction-band bottom 0.09 eV above r²SCAN's, whose gap is 0.79 eV with the supercell's settings. Unless it is said below, a deep level stays put while those edges move, so its depth changes by that edge's shift.", "With r²SCAN, VASP also relaxed the states that are stable or nearly so in a larger supercell, of 128 atoms whose images lie 15.4 Å apart, and corrected them likewise. That changed their energies by −0.01 eV at +1. In that cell they and the perfect crystal were last relaxed with four k-points in place of one, which by itself changed their energies by up to 0.01 eV. The results include those changes, while the structures are the first cell's. Any other charge takes the change of the nearest one that was repeated. Counting from the valence-band top, the first cell alone gave (+1/0) shallow, about 0.027 eV from the conduction-band bottom by a hydrogen-like model.", "The level (+1/0) is shallow: no deeper state of its electron was found by a search that began in PBEsol, and a hydrogen-like model with a calculated band mass of 0.28 free-electron masses binds it by roughly 0.027 eV.", "From its element at 0 K, whatever else that would form, it costs 0.42 eV less.", "With the Fermi level less than 0.20 eV above the valence-band top its energy is below zero, so it would form until it had pushed the Fermi level back.", "The chemical potentials rest on energies at 0 K in r²SCAN, by our DFT code, of the elements, the host and any competing phases, each relaxed within its symmetry and searched for lower magnetic states in small cells. Those phases were picked from lists of known and predicted crystals by earlier calculations and learned potentials' estimates, so one may have been missed. Unmeasured cells that seem to be only the host with a little of the guest weren't counted."], "on HSE06": ["Our DFT code then relaxed the perfect cell and two of the defect's structures in HSE06, on the same lattice. The perfect cell's atoms hardly moved. The valence-band top is the perfect cell's highest level, moved by HSE06's step from its k-point to the true top, and the gap of 1.1 eV is HSE06's by our DFT code.", "At each structure's end our DFT code searched for a lower electronic state, with the net spin free. The atoms were held in that search, so it can miss a state that is lower only once they have moved. For the states that count it found none more than 0.03 eV lower.", "With r²SCAN, VASP also relaxed the states that are stable or nearly so in a larger supercell, of 128 atoms whose images lie 15.4 Å apart, and corrected them likewise. That changed their energies by −0.01 eV at +1. In that cell they and the perfect crystal were last relaxed with four k-points in place of one, which by itself changed their energies by up to 0.01 eV. HSE06 wasn't run in that cell, and its energies at those charges are given the same changes. Any other charge takes the change of the nearest one that was repeated.", "As the Fermi level rises through the gap, the defect's charge goes from +1 to 0. (+1/0) is shallow: no deeper state of its electron was found, and a hydrogen-like model with a calculated band mass of 0.28 free-electron masses binds it by roughly 0.027 eV. No negative state was found to be stable in the gap.", "Counting from the valence-band top, the study from r²SCAN's energies, in the same gap, has (+1/0) shallow, about 0.027 eV from the conduction-band bottom by a hydrogen-like model.", "In HSE06 some of the charge is in a band at a charge of 0, so that state is left out.", "The defect's own relaxation in HSE06 gained 0.00 eV at +1.", "These further numbers aren't settled. A state at a charge of 0 isn't counted, since some of the charge is in a band. If it is counted, then by HSE06's own states, at +1 and 0, (+1/0) lies 0.10 eV inside the conduction band. The energy of so spread an electron depends on the cell. At its one k-point, the perfect crystal's lowest empty level lies 0.43 eV above the conduction-band bottom, and the electron gains up to 0.12 eV by exchange with itself.", "A shallow level's depth isn't the hybrid's own, since the model takes the mass and permittivity that the study in r²SCAN used."], "on DD-RSH-CAM": ["Our DFT code then relaxed the perfect cell and two of the defect's structures in DD-RSH-CAM, on the same lattice. The perfect cell's atoms hardly moved. The valence-band top is the perfect cell's highest level, moved by DD-RSH-CAM's step from its k-point to the true top, and the gap of 1.1 eV is DD-RSH-CAM's by our DFT code. DD-RSH-CAM's share of exact exchange falls from 100% at short range to 8% at long range, which is the inverse of the crystal's electronic permittivity, and is half way between at 0.4 Å.", "At each structure's end our DFT code searched for a lower electronic state, with the net spin free. The atoms were held in that search, so it can miss a state that is lower only once they have moved. For the states that count it found none more than 0.03 eV lower.", "With r²SCAN, VASP also relaxed the states that are stable or nearly so in a larger supercell, of 128 atoms whose images lie 15.4 Å apart, and corrected them likewise. That changed their energies by −0.01 eV at +1. In that cell they and the perfect crystal were last relaxed with four k-points in place of one, which by itself changed their energies by up to 0.01 eV. DD-RSH-CAM wasn't run in that cell, and its energies at those charges are given the same changes. Any other charge takes the change of the nearest one that was repeated.", "As the Fermi level rises through the gap, the defect's charge goes from +1 to 0. (+1/0) is shallow: no deeper state of its electron was found, and a hydrogen-like model with a calculated band mass of 0.28 free-electron masses binds it by roughly 0.027 eV. No negative state was found to be stable in the gap.", "Counting from the valence-band top, the study from r²SCAN's energies, in HSE06's gap of 1.1 eV, has (+1/0) shallow, about 0.027 eV from the conduction-band bottom by a hydrogen-like model.", "In DD-RSH-CAM some of the charge is in a band at a charge of 0, so that state is left out.", "The defect's own relaxation in DD-RSH-CAM gained 0.00 eV at +1.", "These further numbers aren't settled. A state at a charge of 0 isn't counted, since some of the charge is in a band. If it is counted, then by DD-RSH-CAM's own states, at +1 and 0, (+1/0) lies 0.04 eV inside the conduction band. The energy of so spread an electron depends on the cell. At its one k-point, the perfect crystal's lowest empty level lies 0.41 eV above the conduction-band bottom, and the electron gains up to 0.16 eV by exchange with itself.", "A shallow level's depth isn't the hybrid's own, since the model takes the mass and permittivity that the study in r²SCAN used."]}, "run_times": ["HSE06 single point, with a search for lower states, in our DFT code (54 atoms): 14 s on one H200.", "HSE06 relaxation, with a search for lower states, in our DFT code (54 atoms): 9 s on one H200.", "HSE06 band edges of the host in our DFT code (2 atoms): 4 s on 16 vCPUs (AMD EPYC).", "HSE06 relaxation, with a search for lower states, in our DFT code, 2 runs (55 atoms): 82 to 109 s each on 8 vCPUs (Intel Xeon).", "DD-RSH-CAM single point, with a search for lower states, in our DFT code (54 atoms): 22 s on one H100.", "DD-RSH-CAM relaxation, with a search for lower states, in our DFT code (54 atoms): 12 s on one H200.", "DD-RSH-CAM band edges of the host in our DFT code (2 atoms): 5 s on 16 vCPUs (AMD EPYC).", "DD-RSH-CAM relaxation, with a search for lower states, in our DFT code, 2 runs (55 atoms): 129 to 166 s each on 8 vCPUs (AMD EPYC).", "HSE06 single point of a reference in our DFT code (1 atoms): 7 s on 8 vCPUs (AMD EPYC).", "r²SCAN single point, with a search for lower states, in our DFT code, 2 runs (54 to 55 atoms): 19 to 39 s each on 8 vCPUs (AMD EPYC).", "r²SCAN single point of a reference in our DFT code (1 atoms): 3 s on 8 vCPUs (AMD EPYC)."]}